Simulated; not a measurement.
{"series": "Capture at the levels of Zr_Al–v_N in wurtzite AlN", "what_changes": "the charge", "about": "These values are gathered from the members' own records, and the series may have further members that aren't given here. A pair of members is compared in the methods that have both. The methods disagree on it if two put it in opposite orders, each by more than any stated margin, and it's otherwise too close to tell if one is within that margin. Signs are counted likewise. A percentage is null where the mean size is within the margin. Agreement between methods doesn't show that they're right.", "quantities": [{"quantity": "the level above the valence band, in eV", "methods_and_checks": ["DFT, in supercells of 120 to 224 sites, with the screened hybrid HSE06, r²SCAN with 1/ε∞ of exact exchange (DD-r²SCAN), the middle-range hybrid HISS and plain r²SCAN. Each has its own band edges and its own curves, along the line between the two charges' minima. A small v is a vacancy. HSE06's levels passed their lab check, missing 55 measured ones, mostly in Si, Ge and GaN, by 0.13 eV on average (10% of the gap), while HISS's and r²SCAN's failed it. HSE06's differences within a host missed by 0.14 eV, nearly their own mean size, its only three in oxides were about 0.4 eV too shallow, and no gate oxide or silicon nitride was checked."], "members": [{"member": "(+3/+2)", "note": "Its own record has further notes.", "HSE06": 0.55, "DD-r²SCAN": 1.12, "HISS": 1.04, "r²SCAN": 0.06}, {"member": "(+2/+1)", "note": "Its own record has further notes.", "HSE06": 2.69, "DD-r²SCAN": 3.15, "HISS": 3.18, "r²SCAN": 2.1}, {"member": "(+1/0)", "HSE06": 3.29, "DD-r²SCAN": 3.75, "HISS": 3.78, "r²SCAN": 2.71}, {"member": "(0/-1)", "HSE06": 4.21, "DD-r²SCAN": 4.81, "HISS": 4.79, "r²SCAN": 3.69}, {"member": "(-1/-2)", "HSE06": 4.82, "DD-r²SCAN": 5.46, "HISS": 5.41, "r²SCAN": 4.34}], "agreement": {"margin": 0.03, "all methods": {"on_each_member's_sign": {"agree": 5, "disagree": 0}, "on_each_pair's_order": {"agree": 10, "disagree": 0}}, "DD-r²SCAN against HSE06": {"on_each_member's_sign": {"agree": 5, "disagree": 0}, "on_each_pair's_order": {"agree": 10, "disagree": 0}, "mean_difference": 0.546, "mean_absolute_difference_as_percent_of_the_mean_size": 17.5, "mean_absolute_difference_in_changes_between_members_as_percent_of_their_mean_size": 5.0}, "HISS against HSE06": {"on_each_member's_sign": {"agree": 5, "disagree": 0}, "on_each_pair's_order": {"agree": 10, "disagree": 0}, "mean_difference": 0.528, "mean_absolute_difference_as_percent_of_the_mean_size": 17.0, "mean_absolute_difference_in_changes_between_members_as_percent_of_their_mean_size": 2.9}, "r²SCAN against HSE06": {"on_each_member's_sign": {"agree": 5, "disagree": 0}, "on_each_pair's_order": {"agree": 10, "disagree": 0}, "mean_difference": -0.532, "mean_absolute_difference_as_percent_of_the_mean_size": 17.1, "mean_absolute_difference_in_changes_between_members_as_percent_of_their_mean_size": 3.1}}}, {"quantity": "the mean of the two charges' relaxation energies, in eV", "methods_and_checks": ["DFT, in supercells of 120 to 224 sites, with the screened hybrid HSE06, r²SCAN with 1/ε∞ of exact exchange (DD-r²SCAN), the middle-range hybrid HISS and plain r²SCAN. Each has its own band edges and its own curves, along the line between the two charges' minima. A small v is a vacancy. These missed their lab check: 20 in HSE06, mostly in GaN, were too large by 0.17 eV on average (53% of their mean), as an offset and not a factor, though changes within a host were good to 28%."], "members": [{"member": "(+3/+2)", "note": "Its own record has further notes.", "HSE06": 1.04, "DD-r²SCAN": 1.08, "HISS": 1.13, "r²SCAN": 0.98}, {"member": "(+2/+1)", "note": "Its own record has further notes.", "HSE06": 0.74, "DD-r²SCAN": 0.78, "HISS": 0.8}, {"member": "(+1/0)", "HSE06": 0.71, "DD-r²SCAN": 0.74, "HISS": 0.76, "r²SCAN": 0.69}, {"member": "(0/-1)", "HSE06": 0.68, "DD-r²SCAN": 0.71, "HISS": 0.73, "r²SCAN": 0.67}, {"member": "(-1/-2)", "HSE06": 0.65, "DD-r²SCAN": 0.67, "HISS": 0.69, "r²SCAN": 0.63}]}, {"quantity": "the classical barrier to capturing an electron, in eV, where the level is in the gap and the curves give one under 2.5", "methods_and_checks": ["DFT, in supercells of 120 to 224 sites, with the screened hybrid HSE06, r²SCAN with 1/ε∞ of exact exchange (DD-r²SCAN), the middle-range hybrid HISS and plain r²SCAN. Each has its own band edges and its own curves, along the line between the two charges' minima. A small v is a vacancy. These missed their lab check: half of 16 in HSE06 were 0.12 to 2.3 eV where the measured activation energy is under 0.09, so a high one doesn't show that the real capture is slow."], "members": [{"member": "(+3/+2)", "note": "Its own record has further notes. HSE06's is over 2.5."}, {"member": "(+2/+1)", "note": "Its own record has further notes. HSE06's, DD-r²SCAN's, HISS's and r²SCAN's rest on an extended curve."}, {"member": "(+1/0)"}, {"member": "(0/-1)", "note": "HSE06's, DD-r²SCAN's, HISS's and r²SCAN's rest on an extended curve."}, {"member": "(-1/-2)", "HSE06": 0.01, "r²SCAN": 0.0}]}, {"quantity": "the classical barrier to capturing a hole, in eV, where the level is in the gap and the curves give one under 2.5", "methods_and_checks": ["DFT, in supercells of 120 to 224 sites, with the screened hybrid HSE06, r²SCAN with 1/ε∞ of exact exchange (DD-r²SCAN), the middle-range hybrid HISS and plain r²SCAN. Each has its own band edges and its own curves, along the line between the two charges' minima. A small v is a vacancy. These missed their lab check: half of 16 in HSE06 were 0.12 to 2.3 eV where the measured activation energy is under 0.09, so a high one doesn't show that the real capture is slow."], "members": [{"member": "(+3/+2)", "note": "Its own record has further notes.", "HSE06": 0.06, "DD-r²SCAN": 0.0, "HISS": 0.0}, {"member": "(+2/+1)", "note": "Its own record has further notes."}, {"member": "(+1/0)", "note": "HSE06's and r²SCAN's rest on an extended curve."}, {"member": "(0/-1)", "note": "HSE06's is over 2.5."}, {"member": "(-1/-2)", "note": "HSE06's is over 2.5."}]}]}